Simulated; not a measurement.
{"series": "A molecule parts over two of the surface's atoms (the etchant: HX; the proton's relay: none; the surface: bare anatase TiO₂(001); the earlier steps: 2 × HX on one Ti; the atoms to which its halves are drawn: Ti and O)", "what_changes": "the halogen X", "about": "These values are gathered from the members' own records, and the series may have further members that aren't given here. A pair of members is compared in the methods that have both. The methods disagree on it if two put it in opposite orders, each by more than any stated margin, and it's otherwise too close to tell if one is within that margin. Signs are counted likewise. A percentage is null where the mean size is within the margin. Agreement between methods doesn't show that they're right.", "quantities": [{"quantity": "the barrier from the lowest earlier minimum on the surface to the saddle, in eV", "methods_and_checks": ["Plane-wave PAW DFT on slabs in the DFT code, with no zero-point terms. A learned potential proposed the structures, r²SCAN+rVV10 converged them, and any other method is a single point on those. This sort of step hasn't been checked against measurements. Where 17 saddles from the same search were set against experiments, mostly for small molecules on silicon and metals, r²SCAN+rVV10's energy from the gas was off by 0.38 eV on average (70% of their mean size), and too low in 16. RPBE has no dispersion term, so can put a state that dispersion binds, as it does a large adsorbed molecule, far too high. The methods' agreement is therefore also counted without it."], "members": [{"member": "F", "note": "The reacting atom loses a halogen on the way, so the path doesn't end in the named product."}, {"member": "Cl", "note": "Its own record lists a doubt. It counts from a form of the surface 1.37 eV below the prepared one.", "r²SCAN+rVV10": 0.05, "HSE06-D3(BJ)": 0.07, "rev-vdW-DF2": 0.06, "RPBE": 0.1, "ωB97M-V": 0.18}, {"member": "Br", "note": "Its own record lists a doubt. It counts from a form of the surface 1.27 eV below the prepared one. In its path's product the new halogen lies nearer to a second cation, Ti93.", "r²SCAN+rVV10": 0.91, "HSE06-D3(BJ)": 1.0, "rev-vdW-DF2": 1.0, "RPBE": 1.53, "ωB97M-V": 1.14}], "agreement": {"margin": 0.03, "all methods but RPBE": {"on_each_member's_sign": {"agree": 2, "disagree": 0}, "on_each_pair's_order": {"agree": 1, "disagree": 0}}, "all methods": {"on_each_member's_sign": {"agree": 2, "disagree": 0}, "on_each_pair's_order": {"agree": 1, "disagree": 0}}, "HSE06-D3(BJ) against r²SCAN+rVV10": {"on_each_member's_sign": {"agree": 2, "disagree": 0}, "on_each_pair's_order": {"agree": 1, "disagree": 0}, "mean_difference": 0.055, "mean_absolute_difference_as_percent_of_the_mean_size": 11.5, "mean_absolute_difference_in_changes_between_members_as_percent_of_their_mean_size": 8.1}, "rev-vdW-DF2 against r²SCAN+rVV10": {"on_each_member's_sign": {"agree": 2, "disagree": 0}, "on_each_pair's_order": {"agree": 1, "disagree": 0}, "mean_difference": 0.05, "mean_absolute_difference_as_percent_of_the_mean_size": 10.4, "mean_absolute_difference_in_changes_between_members_as_percent_of_their_mean_size": 9.3}, "ωB97M-V against r²SCAN+rVV10": {"on_each_member's_sign": {"agree": 2, "disagree": 0}, "on_each_pair's_order": {"agree": 1, "disagree": 0}, "mean_difference": 0.18, "mean_absolute_difference_as_percent_of_the_mean_size": 37.5, "mean_absolute_difference_in_changes_between_members_as_percent_of_their_mean_size": 11.6}, "RPBE against r²SCAN+rVV10": {"on_each_member's_sign": {"agree": 2, "disagree": 0}, "on_each_pair's_order": {"agree": 1, "disagree": 0}, "mean_difference": 0.335, "mean_absolute_difference_as_percent_of_the_mean_size": 69.8, "mean_absolute_difference_in_changes_between_members_as_percent_of_their_mean_size": 66.3}}}, {"quantity": "the largest rise on the whole way from the reactants to the products, any desorption included, in eV", "methods_and_checks": ["Plane-wave PAW DFT on slabs in the DFT code, with no zero-point terms. A learned potential proposed the structures, r²SCAN+rVV10 converged them, and any other method is a single point on those. This sort of step hasn't been checked against measurements. Where 17 saddles from the same search were set against experiments, mostly for small molecules on silicon and metals, r²SCAN+rVV10's energy from the gas was off by 0.38 eV on average (70% of their mean size), and too low in 16. RPBE has no dispersion term, so can put a state that dispersion binds, as it does a large adsorbed molecule, far too high. The methods' agreement is therefore also counted without it."], "members": [{"member": "F", "note": "The reacting atom loses a halogen on the way, so the path doesn't end in the named product."}, {"member": "Cl", "note": "Its own record lists a doubt. It counts from a form of the surface 1.37 eV below the prepared one.", "r²SCAN+rVV10": 0.05, "HSE06-D3(BJ)": 0.07, "rev-vdW-DF2": 0.06, "RPBE": 0.24, "ωB97M-V": 0.18}, {"member": "Br", "note": "Its own record lists a doubt. It counts from a form of the surface 1.27 eV below the prepared one. In its path's product the new halogen lies nearer to a second cation, Ti93.", "r²SCAN+rVV10": 0.91, "HSE06-D3(BJ)": 1.0, "rev-vdW-DF2": 1.0, "RPBE": 1.67, "ωB97M-V": 1.14}], "agreement": {"margin": 0.03, "all methods but RPBE": {"on_each_member's_sign": {"agree": 2, "disagree": 0}, "on_each_pair's_order": {"agree": 1, "disagree": 0}}, "all methods": {"on_each_member's_sign": {"agree": 2, "disagree": 0}, "on_each_pair's_order": {"agree": 1, "disagree": 0}}, "HSE06-D3(BJ) against r²SCAN+rVV10": {"on_each_member's_sign": {"agree": 2, "disagree": 0}, "on_each_pair's_order": {"agree": 1, "disagree": 0}, "mean_difference": 0.055, "mean_absolute_difference_as_percent_of_the_mean_size": 11.5, "mean_absolute_difference_in_changes_between_members_as_percent_of_their_mean_size": 8.1}, "rev-vdW-DF2 against r²SCAN+rVV10": {"on_each_member's_sign": {"agree": 2, "disagree": 0}, "on_each_pair's_order": {"agree": 1, "disagree": 0}, "mean_difference": 0.05, "mean_absolute_difference_as_percent_of_the_mean_size": 10.4, "mean_absolute_difference_in_changes_between_members_as_percent_of_their_mean_size": 9.3}, "ωB97M-V against r²SCAN+rVV10": {"on_each_member's_sign": {"agree": 2, "disagree": 0}, "on_each_pair's_order": {"agree": 1, "disagree": 0}, "mean_difference": 0.18, "mean_absolute_difference_as_percent_of_the_mean_size": 37.5, "mean_absolute_difference_in_changes_between_members_as_percent_of_their_mean_size": 11.6}, "RPBE against r²SCAN+rVV10": {"on_each_member's_sign": {"agree": 2, "disagree": 0}, "on_each_pair's_order": {"agree": 1, "disagree": 0}, "mean_difference": 0.475, "mean_absolute_difference_as_percent_of_the_mean_size": 99.0, "mean_absolute_difference_in_changes_between_members_as_percent_of_their_mean_size": 66.3}}}, {"quantity": "the saddle's energy from the gas, in eV", "methods_and_checks": ["Plane-wave PAW DFT on slabs in the DFT code, with no zero-point terms. A learned potential proposed the structures, r²SCAN+rVV10 converged them, and any other method is a single point on those. This sort of step hasn't been checked against measurements. Where 17 saddles from the same search were set against experiments, mostly for small molecules on silicon and metals, r²SCAN+rVV10's energy from the gas was off by 0.38 eV on average (70% of their mean size), and too low in 16. RPBE has no dispersion term, so can put a state that dispersion binds, as it does a large adsorbed molecule, far too high. The methods' agreement is therefore also counted without it."], "members": [{"member": "F", "note": "The reacting atom loses a halogen on the way, so the path doesn't end in the named product."}, {"member": "Cl", "note": "Its own record lists a doubt. It counts from a form of the surface 1.37 eV below the prepared one.", "r²SCAN+rVV10": -0.25, "HSE06-D3(BJ)": -0.22, "rev-vdW-DF2": -0.17, "RPBE": 0.24, "ωB97M-V": -0.1}, {"member": "Br", "note": "Its own record lists a doubt. It counts from a form of the surface 1.27 eV below the prepared one. In its path's product the new halogen lies nearer to a second cation, Ti93.", "r²SCAN+rVV10": 0.61, "HSE06-D3(BJ)": 0.67, "rev-vdW-DF2": 0.77, "RPBE": 1.67, "ωB97M-V": 0.85}], "agreement": {"margin": 0.03, "all methods but RPBE": {"on_each_member's_sign": {"agree": 2, "disagree": 0}, "on_each_pair's_order": {"agree": 1, "disagree": 0}}, "all methods": {"on_each_member's_sign": {"agree": 1, "disagree": 1}, "on_each_pair's_order": {"agree": 1, "disagree": 0}}, "HSE06-D3(BJ) against r²SCAN+rVV10": {"on_each_member's_sign": {"agree": 2, "disagree": 0}, "on_each_pair's_order": {"agree": 1, "disagree": 0}, "mean_difference": 0.045, "mean_absolute_difference_as_percent_of_the_mean_size": 10.5, "mean_absolute_difference_in_changes_between_members_as_percent_of_their_mean_size": 3.5}, "rev-vdW-DF2 against r²SCAN+rVV10": {"on_each_member's_sign": {"agree": 2, "disagree": 0}, "on_each_pair's_order": {"agree": 1, "disagree": 0}, "mean_difference": 0.12, "mean_absolute_difference_as_percent_of_the_mean_size": 27.9, "mean_absolute_difference_in_changes_between_members_as_percent_of_their_mean_size": 9.3}, "ωB97M-V against r²SCAN+rVV10": {"on_each_member's_sign": {"agree": 2, "disagree": 0}, "on_each_pair's_order": {"agree": 1, "disagree": 0}, "mean_difference": 0.195, "mean_absolute_difference_as_percent_of_the_mean_size": 45.3, "mean_absolute_difference_in_changes_between_members_as_percent_of_their_mean_size": 10.5}, "RPBE against r²SCAN+rVV10": {"on_each_member's_sign": {"agree": 1, "disagree": 1}, "on_each_pair's_order": {"agree": 1, "disagree": 0}, "mean_difference": 0.775, "mean_absolute_difference_as_percent_of_the_mean_size": 180.2, "mean_absolute_difference_in_changes_between_members_as_percent_of_their_mean_size": 66.3}}}, {"quantity": "the adsorption energy, in eV", "methods_and_checks": ["Plane-wave PAW DFT on slabs in the DFT code, with no zero-point terms. A learned potential proposed the structures, r²SCAN+rVV10 converged them, and any other method is a single point on those. This sort of step hasn't been checked against measurements. Where 17 saddles from the same search were set against experiments, mostly for small molecules on silicon and metals, r²SCAN+rVV10's energy from the gas was off by 0.38 eV on average (70% of their mean size), and too low in 16. RPBE has no dispersion term, so can put a state that dispersion binds, as it does a large adsorbed molecule, far too high. The methods' agreement is therefore also counted without it."], "members": [{"member": "F", "note": "Its own record lists a doubt.", "HSE06-D3(BJ)": -0.72, "rev-vdW-DF2": -0.67, "RPBE": -0.27, "ωB97M-V": -0.75}, {"member": "Cl", "note": "Its own record lists a doubt. It counts from a form of the surface 1.37 eV below the prepared one.", "HSE06-D3(BJ)": -0.29, "rev-vdW-DF2": -0.23, "RPBE": 0.14, "ωB97M-V": -0.28}, {"member": "Br", "note": "Its own record lists a doubt. It counts from a form of the surface 1.27 eV below the prepared one. In its path's product the new halogen lies nearer to a second cation, Ti93.", "r²SCAN+rVV10": -0.3, "HSE06-D3(BJ)": -0.33, "rev-vdW-DF2": -0.23, "RPBE": 0.13, "ωB97M-V": -0.29}]}, {"quantity": "the reaction energy, in eV", "methods_and_checks": ["Plane-wave PAW DFT on slabs in the DFT code, with no zero-point terms. A learned potential proposed the structures, r²SCAN+rVV10 converged them, and any other method is a single point on those. This sort of step hasn't been checked against measurements. Where 17 saddles from the same search were set against experiments, mostly for small molecules on silicon and metals, r²SCAN+rVV10's energy from the gas was off by 0.38 eV on average (70% of their mean size), and too low in 16. RPBE has no dispersion term, so can put a state that dispersion binds, as it does a large adsorbed molecule, far too high. The methods' agreement is therefore also counted without it."], "members": [{"member": "F", "note": "Its own record lists a doubt. It's to the lowest product found, which is at another bond or site than the path. The lowest product found is *TiF₂–F + H (on 1 O). ", "r²SCAN+rVV10": -0.79, "HSE06-D3(BJ)": -0.56, "rev-vdW-DF2": -0.6, "RPBE": -0.22, "ωB97M-V": -0.62}, {"member": "Cl", "note": "Its own record lists a doubt. It counts from a form of the surface 1.37 eV below the prepared one. Its path ends as *TiCl₂–Cl + H (on 1 O).", "r²SCAN+rVV10": -0.81, "HSE06-D3(BJ)": -0.84, "rev-vdW-DF2": -0.63, "RPBE": -0.14, "ωB97M-V": -0.77}, {"member": "Br", "note": "Its own record lists a doubt. It counts from a form of the surface 1.27 eV below the prepared one. Its path ends as *TiBr₂–Br + H (on 1 O), where Br113 is shared with Ti93. It's to the lowest product found, which is at another bond or site than the path. The path's own is -0.61 eV in r²SCAN+rVV10. The lowest product also has Ti94–O103 and Ti96–Br109 formed, and Ti94–Br109 parted, which its energy includes. The lowest product found is another form of *TiBr₂–Br + H (on 1 O).", "r²SCAN+rVV10": -0.73, "HSE06-D3(BJ)": -0.63, "rev-vdW-DF2": -0.53, "RPBE": 0.27, "ωB97M-V": -0.63}], "agreement": {"margin": 0.03, "all methods but RPBE": {"on_each_member's_sign": {"agree": 3, "disagree": 0}, "on_each_pair's_order": {"agree": 1, "disagree": 1, "too_close_to_tell": 1}}, "all methods": {"on_each_member's_sign": {"agree": 2, "disagree": 1}, "on_each_pair's_order": {"agree": 1, "disagree": 2}}, "HSE06-D3(BJ) against r²SCAN+rVV10": {"on_each_member's_sign": {"agree": 3, "disagree": 0}, "on_each_pair's_order": {"agree": 1, "disagree": 1, "too_close_to_tell": 1}, "mean_difference": 0.1, "mean_absolute_difference_as_percent_of_the_mean_size": 15.5, "mean_absolute_difference_in_changes_between_members_as_percent_of_their_mean_size": 325.0}, "rev-vdW-DF2 against r²SCAN+rVV10": {"on_each_member's_sign": {"agree": 3, "disagree": 0}, "on_each_pair's_order": {"agree": 2, "disagree": 0, "too_close_to_tell": 1}, "mean_difference": 0.19, "mean_absolute_difference_as_percent_of_the_mean_size": 24.5, "mean_absolute_difference_in_changes_between_members_as_percent_of_their_mean_size": 25.0}, "ωB97M-V against r²SCAN+rVV10": {"on_each_member's_sign": {"agree": 3, "disagree": 0}, "on_each_pair's_order": {"agree": 1, "disagree": 0, "too_close_to_tell": 2}, "mean_difference": 0.103, "mean_absolute_difference_as_percent_of_the_mean_size": 13.3, "mean_absolute_difference_in_changes_between_members_as_percent_of_their_mean_size": 162.5}, "RPBE against r²SCAN+rVV10": {"on_each_member's_sign": {"agree": 2, "disagree": 1}, "on_each_pair's_order": {"agree": 2, "disagree": 0, "too_close_to_tell": 1}, "mean_difference": 0.747, "mean_absolute_difference_as_percent_of_the_mean_size": 96.1, "mean_absolute_difference_in_changes_between_members_as_percent_of_their_mean_size": 537.5}}}]}